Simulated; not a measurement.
{"formula": "CuMnO2", "space_group": "C2/m", "property": "magnetic ordering temperature, exchange couplings and magnons", "method": {"name": "r²SCAN linear response, with a classical Monte Carlo", "program": "The DFT code and UppASD 6.0.2"}, "notes": ["These values belong to the calculated collinear order, which may well not be the real one, and another order would have others.", "The spins are turned slightly, with all the electrons free to relax, and the energy is mapped on E = −Σ J e·e over pairs of unit vectors, so a positive J favours parallel spins.", "The response leaves out the U with which the crystal was relaxed.", "The model leaves out anisotropy, which can hold a collinear order against a small gain.", "The Curie–Weiss temperature is much rougher than an ordering temperature, and can have the wrong sign where couplings compete.", "A coupling's neighbours are the number of such pairs that an atom of its first site has, on average.", "With the same couplings, quantum spins S would have mean-field and Curie–Weiss temperatures (S + 1)/S times as large as these classical ones.", "The remaining notes are on the crystal's structure and ground state.", "In our tests on oxides, the gap in r²SCAN with a U missed measured ones by 0.5 eV on average, and was about as often too wide as too narrow.", "r²SCAN+U can choose the wrong magnetic order, or give one to a crystal that really has none."], "caution": "The crystal's structure or ground state is in some doubt; see the notes after the results.", "values": {"neel_temperature_K": null, "mean_field_temperature_K": 165, "curie_weiss_temperature_K": -156, "model_keeps_the_order": false, "magnon_bandwidth_meV": null, "mean_spins_with_what_they_induce_μB": {"Mn": 3.95}, "chief_couplings": [{"pair": "Mn–Mn", "distance_Å": 2.89, "neighbours": 2, "spins": "opposed", "J_meV": -20.2}, {"pair": "Mn–Mn", "distance_Å": 3.16, "neighbours": 2, "spins": "opposed", "J_meV": -1.2}, {"pair": "Mn–Mn", "distance_Å": 3.16, "neighbours": 2, "spins": "parallel", "J_meV": 0.3}, {"pair": "Mn–Mn", "distance_Å": 5.62, "neighbours": 2, "spins": "opposed", "J_meV": -0.6}, {"pair": "Mn–Mn", "distance_Å": 5.87, "neighbours": 2, "spins": "parallel", "J_meV": 0.5}, {"pair": "Mn–Mn", "distance_Å": 6.32, "neighbours": 2, "spins": "parallel", "J_meV": 0.47}, {"pair": "Mn–Mn", "distance_Å": 6.32, "neighbours": 2, "spins": "parallel", "J_meV": 0.3}]}, "structure": {"cell": {"a": 5.618, "b": 2.895, "c": 5.869, "beta": 103.96}, "sites": [["Cu", "2a", 0, 0, 0], ["Mn", "2d", 0, 0.5, 0.5], ["O", "4i", 0.0938, 0, 0.3197]], "relaxed_in": "r²SCAN+U (U = 1.7 eV on Mn)", "starting_structure": "a calculated one from the Materials Project"}, "measured": ["The measured magnetic order of its Mn atoms is antiferromagnetic, in a triclinic distortion of the structure, at 1.5 K, by polarised neutron scattering, on a powder (Kimber et al., arXiv:2006.06273, 2020).", "The measured Néel temperature of its Mn atoms is about 65 K, by neutron diffraction, on a powder (Garlea et al., arXiv:1103.6003, 2011).", "A real order can be non-collinear, or repeat over a longer distance than any of the few arrangements that are calculated."], "ground_state": {"method": "r²SCAN+U", "program": "dft", "energy_above_hull_meV_per_atom": 0, "magnetic_order": "antiferromagnetic"}, "notes_on_the_results": {"notes": ["In this calculation it is an insulator.", "All of one atom's couplings add up to: Mn +45.7 meV. In such a sum each counts as positive where it favours this order. The model fades them out between 7 and 14 Å, and each sum is of the faded ones, though the chief couplings are given whole. Pairs that the crystal's symmetry relates have different couplings in this order, which no Heisenberg model on a rigid lattice would give. The couplings are therefore averaged for all but the magnons, and then add up to: Mn +42.7 meV. In the model, parallel spins lie 41 meV per spin above this order, with the structure held.", "Cooling periodic samples in UppASD finds nothing that counts as another order, but minimising the model's energy in our own scripts finds a coplanar state, such as a spiral, 0.02 meV per spin below this order. That gain is 0.1% of that state's energy. In that state the Mn–Mn pairs at 3.16 Å that are opposed in this order have a mean cosine of +0.99, and the Mn–Mn pairs at 3.16 Å that are parallel in this order have a mean cosine of −0.99.", "In a classical Monte Carlo (UppASD) a sample that wasn't shaped for the lower state orders at 43 K, against 165 K in mean field. Since that state isn't the collinear order that was calculated, only the mean-field figure, which is nearly the same for both, is given as a value. In one direction the order has next to no stiffness, so the Monte Carlo's figure depends much on the shape of the sample that was simulated, and isn't given as a value.", "The response is on a k-mesh of 352 points, with a smearing of 0.05 eV.", "For Cr, Mn, Fe and Ni, r²SCAN's couplings are usually too strong (judging by Alaei et al., arXiv:2504.15764). Classical spins order too low, which partly hides that in the temperature.", "The remaining notes are on the crystal's structure and ground state.", "In its magnetic order, a distortion strains the crystal by up to 0.3%, which is averaged out in the structure that is given."]}, "run_times": {"this_property": ["r²SCAN single point (8 atoms, 192 k-points, spin-polarised, light settings): 23 s on 4 vCPUs (AMD EPYC).", "r²SCAN single point with exchange couplings (8 atoms, 352 k-points, spin-polarised): 1.7 min on 16 vCPUs (Intel Xeon).", "UppASD, classical Heisenberg Monte Carlo temperature scan with the model's ground state and spin waves (2 spins and 246 couplings per cell, supercells of some thousands of spins): 2.6 min on 2 vCPUs (AMD EPYC).", "Together these used 34 vCPU-minutes."]}}